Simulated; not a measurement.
{"material": "amorphous SiO₂/largely crystalline HfO₂ with an oxide layer of 75% Gd and 25% Th", "family": "dipole layers between amorphous silica and largely crystalline hafnia", "design": {"dopant": "Gd", "codopant": "Th", "share": 25}, "added_cations_1e14_per_cm2": {"Gd": 5.44, "Th": 1.81}, "method": "Learned potentials made this structure. NEP89 quenched the two films, and PET-MAD relaxed them, and then, with every mass set to 25 u, melted the middle of the stack at 5000 K, held it at 3200 K for 4.5 ps, cooled it to 1400 K in 9 ps and then to 100 K, and relaxed it. r²SCAN in VASP at 420 eV (PAW, Γ point, dipole correction) then relaxed it for up to 12 steps, towards 0.12 eV/Å. Atoms tagged 0 stayed where the potentials put them, and those tagged 2 moved as one body. A threshold shift is the vacuum step of a blank, which is the same stack with a layer of HfO₂, less this stack's. The learned potential is poor for open 4f shells, so it melted Y in place of Gd, and only the DFT relaxation tells the two apart. There Gd is trivalent, with its 4f electrons held in the core, so their levels are left out of the gap. Our DFT code has no PAW file of Eu, Gd or Yb with 4f in the core, so VASP calculated these cells. The undoped ones are our DFT code's.", "check_against_measurements": "This method missed its check: for six elements, differences between mean shifts were 0.32 V off, where 0.25 was allowed and predicting no change gives 0.44. That supports a large change's direction, and not its size. The other quantities are unchecked. Measured with Gd alone, in other stacks: about −0.35 V from a cap of unknown dose, though +0.11 V without the gate's silicon overlayer (Caraveo-Frescas et al., Applied Physics Letters, 2012). No measured shift was compared for Th.", "limits": "There is no silicon channel, gate metal or fixed charge, and the layer was put at the interface by hand. The potentials have no explicit long-range electrostatics. PET-MAD's energies favour large dipoles more than r²SCAN's do, so it probably exaggerates differences between layers. The slab's free faces can set its gap. The melt's height is fixed by an assumed volume for each oxide, which the added thickness mostly repeats.", "note": "This is one small glass. Its step scatters from glass to glass by 0.6 to 1.2 V, depending on the layer, so only the mean of many is a prediction. A state's shares are of its weight inside VASP's PAW spheres, and another division would give other shares.", "zero_of_the_shifts": "The blank only adds HfO₂ to HfO₂, which should shift nothing, yet its vacuum step lies 0.26 ± 0.05 V from that of the stack with no layer, for an unknown cause. So the zero of these shifts is unsure by about that much, and those from the blank were mostly more negative than the measured ones.", "threshold_shift_of_all_cells_V": {"mean": -0.355, "standard_error": 0.073, "cells": 128, "mean_from_the_stack_with_no_layer": -0.09}, "r2SCAN": {"vacuum_step_hafnia_less_silica_eV": -1.153, "slab_gap_eV": 3.853, "highest_filled_state_shares": {"O": 0.92, "Si": 0.0, "Hf": 0.08, "Gd": 0.0, "Th": 0.0}, "lowest_empty_state_shares": {"O": 0.19, "Si": 0.0, "Hf": 0.48, "Gd": 0.28, "Th": 0.04}, "threshold_shift_V": -0.418, "largest_force_left_eV_per_angstrom": 0.299, "dopants": {"Gd": {"effective_coordination_number": 5.42, "oxygen_bond_angstrom": 2.29, "share_of_its_oxygens_on_Si": 0.27, "share_of_its_oxygens_on_Hf": 0.59}, "Th": {"effective_coordination_number": 5.7, "oxygen_bond_angstrom": 2.325, "share_of_its_oxygens_on_Si": 0.33, "share_of_its_oxygens_on_Hf": 0.58}}, "Si_O_Si_bridges": 43, "oxygens_on_one_Si": 10, "O_O_bonds": 0}, "structure_from_the_learned_potentials": {"cell_angstrom": [10.5, 10.5, 29.0], "elements": "O Si Si O O Si Si O O Si O O O O O O Si Si O O O O O Si O O O O O Si O O Si Si Si O O O O O Si O Si O O Si O Si O O O O O O Si Si Si O Si O Si O O O O O Si Si Si O O O O O O O Hf O O Hf Hf O Hf O Hf O O Hf O O O Hf O O Hf O Hf O O Hf O O O O Hf O O O Hf Hf O O O Hf O Hf O Hf O O O Hf O Hf O Hf O O O Hf O O Hf O O Hf O Hf O O O Hf O O O O O O O Gd Gd O O O Gd Th O Gd Gd Gd Th O O O O", "tags": "011101101001001000001100111100000101100011010011010001100011010011011000122121121211212112122221111211222212211222212111211221121211122122112122111111111111111111111", "positions_angstrom": [[3.617, 1.126, 7.252], [1.447, 1.436, 10.703], [7.21, 2.178, 10.978], [8.005, 1.076, 10.108], [2.63, 7.328, 5.425], [8.47, 4.718, 12.174], [2.636, 0.195, 13.156], [6.095, 4.151, 5.662], [6.361, 9.462, 12.938], [1.507, 3.139, 6.048], [9.418, 0.23, 5.879], [1.986, 8.22, 9.911], [2.141, 4.634, 5.809], [0.182, 6.115, 5.871], [6.121, 2.98, 10.061], [10.441, 2.784, 5.716], [6.279, 2.517, 5.852], [1.749, 6.162, 6.201], [7.219, 9.412, 6.731], [8.988, 1.961, 7.802], [1.901, 0.229, 11.715], [0.048, 2.78, 14.924], [2.459, 2.173, 5.151], [8.832, 9.543, 6.832], [7.243, 5.158, 13.132], [4.775, 8.621, 10.918], [8.557, 5.604, 10.819], [1.372, 7.758, 12.527], [9.32, 8.074, 6.435], [2.61, 7.685, 8.521], [4.846, 8.746, 6.192], [6.202, 2.205, 7.451], [6.778, 5.261, 6.653], [7.162, 10.111, 14.2], [9.443, 6.507, 6.807], [8.263, 3.187, 11.646], [3.618, 9.375, 13.198], [1.699, 2.822, 7.643], [9.465, 6.393, 8.439], [7.808, 2.2, 5.401], [0.962, 7.583, 11.014], [5.7, 6.214, 10.624], [3.26, 8.761, 5.968], [9.896, 7.974, 10.599], [5.09, 1.649, 5.136], [9.194, 1.832, 6.177], [2.74, 1.648, 9.723], [4.964, 8.734, 12.508], [9.324, 9.931, 8.33], [0.687, 5.978, 10.566], [3.969, 6.852, 8.834], [2.619, 8.9, 7.446], [6.53, 4.688, 8.152], [0.146, 1.053, 9.814], [5.297, 1.85, 13.522], [3.077, 2.262, 8.279], [6.088, 8.315, 7.098], [6.265, 6.781, 6.608], [9.685, 6.437, 10.027], [1.126, 2.704, 11.595], [3.602, 1.123, 5.621], [3.76, 1.411, 13.272], [8.343, 5.433, 6.308], [1.749, 6.509, 7.809], [6.11, 0.892, 14.613], [0.875, 5.652, 15.005], [5.746, 3.326, 8.529], [9.252, 0.896, 9.036], [5.149, 7.465, 9.8], [5.972, 8.356, 8.731], [3.092, 10.142, 5.118], [4.138, 3.494, 8.379], [4.292, 0.252, 18.359], [0.347, 7.833, 21.858], [0.396, 9.584, 23.813], [9.676, 9.553, 19.224], [1.762, 9.582, 22.338], [1.572, 9.552, 20.175], [6.811, 0.562, 18.055], [7.011, 2.576, 22.357], [0.242, 7.872, 19.813], [5.599, 0.83, 21.868], [7.989, 2.38, 18.176], [4.181, 2.398, 19.749], [9.602, 4.326, 23.449], [2.447, 8.082, 15.721], [8.454, 9.58, 23.878], [0.048, 4.294, 19.695], [9.046, 1.229, 16.852], [8.122, 4.325, 22.07], [10.326, 9.549, 16.224], [7.011, 6.076, 22.356], [3.197, 9.58, 23.873], [8.456, 6.08, 23.878], [1.762, 2.581, 22.335], [6.324, 9.542, 20.265], [2.888, 6.106, 18.732], [6.39, 5.518, 16.916], [8.629, 0.247, 13.99], [7.014, 9.578, 22.352], [1.565, 1.064, 18.068], [7.166, 9.13, 15.482], [5.641, 2.576, 23.829], [5.595, 4.325, 21.87], [1.76, 6.082, 22.338], [2.877, 7.833, 22.054], [4.405, 5.796, 15.215], [8.125, 7.828, 22.065], [9.601, 7.828, 23.448], [5.024, 4.184, 16.239], [6.899, 7.912, 18.016], [5.596, 7.821, 21.87], [8.455, 2.575, 23.882], [9.603, 0.829, 23.447], [5.641, 6.074, 23.829], [10.184, 0.806, 15.151], [0.345, 4.331, 21.857], [5.57, 0.947, 19.832], [6.992, 2.348, 19.993], [4.547, 9.703, 16.034], [0.398, 2.582, 23.814], [2.833, 2.74, 18.444], [6.492, 2.798, 16.793], [4.344, 4.33, 23.45], [5.64, 9.578, 23.819], [7.864, 6.044, 18.217], [9.711, 4.798, 13.178], [2.879, 0.83, 22.052], [1.45, 6.078, 20.25], [4.344, 7.829, 23.45], [3.865, 4.555, 17.847], [4.102, 6.378, 20.158], [0.419, 0.795, 19.716], [2.875, 4.334, 22.054], [0.397, 6.08, 23.815], [5.341, 0.924, 16.671], [0.35, 0.836, 21.856], [4.345, 0.828, 23.449], [9.627, 2.381, 19.486], [9.567, 6.205, 19.46], [8.128, 0.828, 22.062], [5.58, 7.678, 19.742], [3.198, 2.581, 23.865], [3.198, 6.083, 23.87], [5.244, 3.323, 14.173], [4.933, 7.27, 13.203], [1.557, 0.326, 14.353], [8.999, 6.644, 16.61], [4.159, 7.71, 18.02], [8.368, 9.555, 17.411], [1.194, 3.94, 13.232], [3.877, 2.3, 16.615], [8.84, 4.216, 17.831], [6.2, 1.716, 12.185], [9.488, 4.624, 15.471], [5.163, 5.086, 12.439], [3.016, 5.07, 12.772], [2.744, 6.942, 13.95], [5.492, 7.588, 16.172], [0.396, 7.472, 16.096], [2.685, 9.54, 17.364], [1.508, 2.594, 20.205], [6.91, 6.233, 20.056], [1.432, 4.371, 18.313], [1.367, 7.583, 18.136]]}, "structure_after_r2SCAN": {"cell_angstrom": [10.5, 10.5, 29.0], "elements": "O Si Si O O Si Si O O Si O O O O O O Si Si O O O O O Si O O O O O Si O O Si Si Si O O O O O Si O Si O O Si O Si O O O O O O Si Si Si O Si O Si O O O O O Si Si Si O O O O O O O Hf O O Hf Hf O Hf O Hf O O Hf O O O Hf O O Hf O Hf O O Hf O O O O Hf O O O Hf Hf O O O Hf O Hf O Hf O O O Hf O Hf O Hf O O O Hf O O Hf O O Hf O Hf O O O Hf O O O O O O O Gd Gd O O O Gd Th O Gd Gd Gd Th O O O O", "tags": "011101101001001000001100111100000101100011010011010001100011010011011000122121121211212112122221111211222212211222212111211221121211122122112122111111111111111111111", "positions_angstrom": [[3.617, 1.126, 7.252], [1.505, 1.38, 10.676], [7.166, 2.101, 10.947], [8.069, 1.081, 10.108], [2.63, 7.328, 5.425], [8.74, 4.576, 12.193], [2.74, 0.156, 13.084], [6.095, 4.151, 5.662], [6.589, 9.369, 12.778], [1.507, 3.139, 6.048], [9.418, 0.23, 5.879], [1.971, 8.275, 9.881], [2.141, 4.634, 5.809], [0.182, 6.115, 5.871], [6.13, 2.954, 10.042], [10.441, 2.784, 5.716], [6.279, 2.517, 5.852], [1.749, 6.162, 6.201], [7.219, 9.412, 6.731], [8.988, 1.961, 7.802], [1.976, 0.153, 11.662], [0.126, 2.627, 14.939], [2.459, 2.173, 5.151], [8.832, 9.543, 6.832], [7.77, 5.167, 13.396], [4.79, 8.545, 10.924], [8.703, 5.451, 10.83], [1.397, 7.835, 12.496], [9.32, 8.074, 6.435], [2.61, 7.685, 8.521], [4.846, 8.746, 6.192], [6.202, 2.205, 7.451], [6.778, 5.261, 6.653], [7.313, 10.011, 14.086], [9.443, 6.507, 6.807], [8.036, 3.154, 11.798], [3.813, 9.43, 13.142], [1.699, 2.822, 7.643], [9.465, 6.393, 8.439], [7.808, 2.2, 5.401], [0.966, 7.627, 10.987], [5.794, 6.198, 10.639], [3.26, 8.761, 5.968], [9.865, 7.932, 10.626], [5.09, 1.649, 5.136], [9.194, 1.832, 6.177], [2.79, 1.608, 9.705], [5.124, 8.714, 12.478], [9.324, 9.931, 8.33], [0.775, 6.028, 10.502], [3.969, 6.852, 8.834], [2.619, 8.9, 7.446], [6.53, 4.688, 8.152], [0.195, 1.028, 9.788], [5.368, 1.722, 13.418], [3.077, 2.262, 8.279], [6.088, 8.315, 7.098], [6.265, 6.781, 6.608], [9.741, 6.394, 10.018], [1.212, 2.629, 11.59], [3.602, 1.123, 5.621], [3.765, 1.474, 13.249], [8.343, 5.433, 6.308], [1.749, 6.509, 7.809], [6.184, 0.732, 14.474], [1.069, 5.483, 14.783], [5.746, 3.326, 8.529], [9.291, 0.895, 9.024], [5.181, 7.414, 9.794], [5.972, 8.356, 8.731], [3.092, 10.142, 5.118], [4.138, 3.494, 8.379], [4.516, 0.031, 18.24], [0.575, 7.64, 21.698], [0.624, 9.391, 23.652], [9.926, 9.355, 19.101], [1.99, 9.39, 22.177], [1.806, 9.378, 20.02], [7.015, 0.4, 17.936], [7.239, 2.383, 22.196], [0.478, 7.687, 19.682], [5.827, 0.638, 21.707], [8.21, 2.2, 18.079], [4.432, 2.225, 19.534], [9.83, 4.134, 23.288], [2.79, 7.739, 15.648], [8.682, 9.387, 23.718], [0.246, 4.128, 19.542], [9.275, 0.996, 16.835], [8.35, 4.133, 21.909], [10.568, 9.364, 16.089], [7.239, 5.884, 22.196], [3.425, 9.388, 23.712], [8.684, 5.887, 23.718], [1.99, 2.389, 22.175], [6.564, 9.348, 20.108], [3.128, 5.925, 18.616], [6.615, 5.313, 16.806], [8.766, 0.192, 13.938], [7.242, 9.385, 22.191], [1.783, 0.892, 17.919], [7.288, 9.032, 15.368], [5.869, 2.383, 23.668], [5.823, 4.132, 21.709], [1.988, 5.89, 22.177], [3.105, 7.64, 21.893], [4.766, 5.529, 14.972], [8.353, 7.635, 21.904], [9.829, 7.636, 23.287], [5.288, 3.986, 16.146], [7.067, 7.692, 17.877], [5.824, 7.629, 21.709], [8.683, 2.383, 23.721], [9.831, 0.636, 23.286], [5.869, 5.881, 23.668], [10.323, 0.676, 15.117], [0.573, 4.138, 21.696], [5.792, 0.755, 19.692], [7.217, 2.149, 19.876], [4.676, 9.582, 15.9], [0.626, 2.389, 23.653], [3.037, 2.58, 18.294], [6.735, 2.588, 16.635], [4.572, 4.137, 23.29], [5.868, 9.385, 23.659], [8.069, 5.855, 18.095], [10.114, 4.415, 12.951], [3.107, 0.637, 21.891], [1.68, 5.901, 20.11], [4.572, 7.636, 23.29], [4.052, 4.399, 17.66], [4.362, 6.144, 20.017], [0.645, 0.622, 19.57], [3.103, 4.142, 21.894], [0.625, 5.887, 23.654], [5.539, 0.747, 16.568], [0.578, 0.643, 21.696], [4.573, 0.636, 23.288], [9.859, 2.202, 19.361], [9.805, 6.049, 19.292], [8.356, 0.636, 21.901], [5.8, 7.483, 19.601], [3.426, 2.388, 23.704], [3.426, 5.89, 23.709], [5.537, 3.186, 14.05], [5.116, 7.306, 13.287], [1.692, 0.274, 14.298], [9.159, 6.495, 16.469], [4.36, 7.538, 17.928], [8.563, 9.318, 17.314], [1.627, 3.582, 13.38], [4.095, 2.125, 16.472], [9.022, 4.04, 17.772], [6.132, 1.445, 12.024], [9.483, 4.525, 15.157], [5.53, 5.109, 12.595], [3.355, 4.899, 12.668], [2.821, 6.786, 13.718], [5.603, 7.434, 15.974], [0.623, 7.253, 15.994], [2.888, 9.353, 17.253], [1.752, 2.39, 20.05], [7.147, 6.059, 19.928], [1.643, 4.198, 18.19], [1.6, 7.395, 18.019]]}, "run_times": ["melt and quench of 2 cells with the learned potential PET-MAD, 64 runs (165 atoms): 2,091 to 6,829 s each on 4 vCPUs (AMD EPYC, Intel Xeon).", "r²SCAN relaxation in VASP, 128 runs (165 atoms): 1,042 to 4,880 s each on 16 vCPUs (AMD EPYC, Intel Xeon).", "HSE06 single point in VASP, 4 runs (165 atoms): 1,781 to 2,546 s each on 16 vCPUs (AMD EPYC)."]}